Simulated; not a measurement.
{"formula": "SrZrO3", "space_group": "Pnma", "property": "core-level shift in X-ray photoemission", "of": {"line": "Zr 3d", "reference": "zirconium, in space group 194"}, "method": {"name": "r²SCAN without spin–orbit coupling, with a core electron taken out of one atom in a supercell of 80 atoms, and the valence electrons relaxed (ΔSCF). Our own script subtracts the reference crystal's result", "program": "VASP 6.6.1, with our DFT code and pydefect 0.10.1 for a charged supercell's images", "known_error": "In our tests on 16 lines of oxides with a gap, 11 shifts were 0.4 to 1.5 eV above the measured ones, by 1.1 on average, and the others, which were Ti's and those of the narrow-gap Bi₂O₂Se, were up to 0.8 below them."}, "notes": ["The hole leaves the supercell charged. The screening part includes a correction of +0.47 eV for its periodic images, with the electrons' permittivity of 4.2 to 4.3 that our DFT code gives in r²SCAN.", "Counted from the valence band's top, as the known error's measurements of such crystals are too, a shift tells as much of that top as of the atom's charge. Counted from the Fermi level, as most spectra are, the line would lie higher by up to that top's real distance from the conduction band. The top is r²SCAN's, whose error differs between kinds of state, so a small shift between two crystals with unlike tops may be the functional's.", "A positive shift is a higher binding energy than the reference's. The initial-state part is from the level's depth in the ground state, and the screening part is positive where the hole is screened less well than in the reference. Satellites, vibrations and surfaces are left out.", "The level's depth is from the crystal's own cell, and the screening part from two runs of the supercell with the same settings, with the hole and without. There the hole's atom is a species of its own, and the others may have softer PAW files.", "The reference was calculated at its measured structure.", "The remaining notes are on the crystal's structure and ground state.", "The gap in r²SCAN is typically 20 to 30% too narrow, by our tests."], "values": {"binding_energy_from_the_valence_band_top_eV": 178.95, "binding_energy_shift_eV": 0.15, "initial_state_part_eV": -2.07, "screening_part_eV": 2.22, "counted_from": "the valence band's top", "reference_counted_from": "the Fermi level"}, "structure": {"cell": {"a": 5.839, "b": 8.209, "c": 5.794}, "sites": [["Sr", "4c", 0.0303, 0.25, 0.4933], ["Zr", "4a", 0, 0, 0], ["O", "4c", 0.4814, 0.25, 0.5744], ["O", "8d", 0.2147, 0.5393, 0.7145]], "relaxed_in": "r²SCAN", "starting_structure": "a measured one from the Crystallography Open Database"}, "ground_state": {"method": "r²SCAN", "program": "our DFT code", "energy_above_hull_meV_per_atom": 0, "magnetic_order": "none"}, "run_times": {"this_property": ["Our DFT code, r²SCAN DFPT permittivity and Born charges with their ground state (20 atoms, 36 k-points, further k-points of its own for the field's response): 1.8 min on 4 vCPUs (Intel Xeon).", "pydefect, image-charge correction: 2 s on 4 vCPUs (Intel Xeon).", "Its runs, timed or not, include those on its reference."]}}